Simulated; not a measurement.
{"material": "amorphous Sn₅₂Ga₄₀Zn₈ oxide", "family": "amorphous oxide semiconductors", "design": {"base": "Sn", "second": "Ga", "second_percent": 40, "third": "Zn", "third_percent": 8, "fourth": null, "fourth_percent": 0}, "nominal_atomic_percent": {"Ga": 14.71, "O": 63.24, "Sn": 19.12, "Zn": 2.94}, "method": "One cell of this glass, which learned potentials quenched from the melt and DFT then relaxed. One cell's values scatter about the glass's. Springs kept the hot anions from pairing. So fast a quench leaves more disorder than a real glass has, and the composition may really crystallise or unmix. VASP then calculated the cells in r²SCAN+rVV10 at one k-point, without spin. A cell counts as relaxed if no force is over 0.15 eV/Å. A learned potential proposes how the ions follow a strain or a field, and directions in which it slides are pinned. That can leave one cell's modulus a fifth too high. The moduli are Voigt's averages, an upper bound. Neighbours are counted within 1.32 times the cation's usual distance to its three nearest anions, and their means are over the cations. The mean bond length averages each kind of bond's median. The formation energy is from the elements' crystals and molecules, whose runs had their own cutoff and k-meshes, with no correction. The electrons' responses are plain r²SCAN's. The spectrum is of independent electrons on a finer mesh, with the empty bands raised by HSE06's shift. Tauc's line is fitted where α is 30,000 to 200,000 per cm, and no gap is given where it ends well below the cells' lowest transitions. The index is at 633 nm, from ε∞ in a finite field, with that spectrum's dispersion.", "check_against_measurements": {"summary": "Against measurements on dense films and bulk glasses of oxides and oxynitrides, this method's mean error, and its root-mean-square error in a change, were: density 1% low and 5% (45 cases); Young's modulus 18% low and 21% (29 cases); index 1% high and 3% (34 cases); dielectric constant κ 3% low and 37% (76 cases); Tauc gap 13% low and 23% (31 cases, and 1 with no value). Over amorphous materials of all sorts, they were 1% high and 2% for 50 bond lengths, and 1% high and 13% for 53 coordination numbers. No formation energy or thermal conductivity was compared.", "properties": {"density": {"bar": "met", "least_change_taken_as_resolved": "12%"}, "Young's modulus": {"bar": "missed, with an error in a change of 21% (23% among films), against a bar of 11% and 64% for predicting no change", "least_change_taken_as_resolved": "26%"}, "refractive index": {"bar": "missed, with an error in a change of 4.1% among films, against a bar of 3.5% and 19% for predicting no change", "least_change_taken_as_resolved": "7%"}, "dielectric constant κ": {"bar": "missed, with an error in a change of 37% (45% among films), against a bar of 15% and 90% for predicting no change", "least_change_taken_as_resolved": "57%"}, "mean bond length": {"bar": "missed, with an error in a change of 2.7% among films, against a bar of 2% and 22% for predicting no change", "least_change_taken_as_resolved": "4%"}, "mean coordination number": {"bar": "missed, with an error in a change of 13% (15% among films), against a bar of 10% and 69% for predicting no change", "least_change_taken_as_resolved": "17%"}}}, "atoms_in_the_cell": {"Ga": 16, "O": 65, "Sn": 19, "Zn": 3}, "density_g_per_cm3": 6.157, "youngs_modulus_gpa": 116.288, "mean_coordination": 5.421, "mean_bond_length_angstrom": 2.009, "formation_energy_ev_per_atom": -1.824, "bulk_modulus_gpa": 123.662, "shear_modulus_gpa": 43.285, "failures": [], "structure_from_the_learned_potential": {"cubic_cell_side_angstrom": 10.758, "positions_angstrom": {"Ga": [[0.035, 0.796, 7.963], [1.776, 1.718, 5.872], [4.563, 0.032, 4.523], [5.613, 6.784, 9.34], [8.805, 8.729, 6.97], [1.155, 2.937, 3.214], [5.808, 6.745, 6.53], [3.923, 4.591, 0.219], [6.677, 3.83, 8.156], [3.114, 4.721, 5.884], [5.588, 9.599, 7.129], [6.764, 1.582, 3.087], [10.693, 8.507, 9.242], [2.093, 6.639, 10.216], [2.002, 10.431, 3.263], [2.868, 1.614, 0.688]], "O": [[10.574, 6.892, 3.143], [1.61, 5.9, 5.213], [7.643, 3.636, 6.549], [6.895, 6.586, 10.654], [6.169, 5.59, 7.959], [8.504, 4.017, 1.21], [6.888, 8.364, 6.066], [9.912, 5.106, 7.253], [0.568, 4.416, 2.361], [0.37, 2.44, 4.849], [3.169, 2.834, 6.489], [0.445, 6.627, 9.063], [1.662, 1.454, 2.214], [1.818, 8.002, 7.103], [2.719, 0.681, 4.667], [3.592, 3.143, 1.41], [8.543, 8.671, 2.887], [9.284, 1.493, 6.877], [5.057, 4.1, 5.052], [4.054, 6.336, 6.203], [7.726, 1.516, 9.725], [9.568, 6.469, 0.467], [2.784, 2.344, 9.547], [1.817, 8.475, 9.758], [5.346, 8.02, 8.053], [4.93, 1.605, 3.514], [9.922, 7.61, 5.881], [8.886, 7.6, 8.604], [2.141, 4.759, 10.459], [4.381, 9.187, 5.578], [6.674, 6.292, 4.86], [1.895, 0.072, 0.153], [10.47, 4.047, 9.908], [8.042, 4.157, 9.351], [0.508, 2.713, 7.427], [5.652, 3.903, 10.607], [2.081, 5.03, 7.569], [4.303, 10.474, 8.361], [6.646, 1.038, 1.397], [4.02, 6.279, 10.047], [8.889, 9.847, 5.286], [5.509, 2.44, 8.427], [9.765, 9.304, 10.731], [4.413, 0.583, 0.174], [10.224, 9.757, 7.959], [2.184, 6.936, 1.305], [3.749, 9.851, 2.719], [1.882, 0.607, 7.393], [5.872, 8.077, 2.353], [5.689, 0.525, 6.15], [0.295, 9.96, 2.584], [9.053, 4.432, 4.377], [7.111, 9.394, 0.283], [9.628, 1.632, 1.455], [1.479, 9.007, 4.484], [3.339, 6.983, 3.697], [6.316, 10.239, 3.655], [6.452, 3.643, 2.827], [2.616, 3.853, 4.036], [10.519, 1.241, 9.753], [7.754, 1.988, 4.531], [7.755, 6.242, 2.393], [7.496, 10.105, 7.711], [4.47, 8.697, 0.344], [4.733, 5.448, 1.837]], "Sn": [[0.63, 6.447, 6.875], [3.995, 7.433, 1.922], [6.943, 8.236, 4.054], [9.72, 3.377, 6.137], [3.284, 9.765, 9.928], [7.044, 4.301, 4.734], [5.572, 10.078, 1.553], [10.281, 8.65, 4.088], [10.738, 0.155, 0.839], [6.708, 4.969, 1.181], [7.735, 0.611, 6.002], [2.885, 7.854, 5.455], [9.329, 5.702, 9.283], [4.382, 3.515, 3.242], [8.236, 7.897, 0.962], [9.128, 2.648, 10.543], [1.413, 3.73, 8.91], [3.796, 1.604, 7.913], [9.572, 5.3, 2.441]], "Zn": [[7.997, 10.388, 9.611], [1.61, 6.061, 3.144], [5.944, 1.916, 10.43]]}}, "structure_relaxed_by_dft": {"cubic_cell_side_angstrom": 10.751, "positions_angstrom": {"Ga": [[0.034, 0.807, 7.961], [1.77, 1.723, 5.856], [4.569, 0.037, 4.518], [5.605, 6.794, 9.348], [8.796, 8.722, 6.968], [1.14, 2.933, 3.201], [5.804, 6.75, 6.538], [3.923, 4.58, 0.219], [6.667, 3.828, 8.165], [3.115, 4.718, 5.884], [5.593, 9.601, 7.124], [6.783, 1.585, 3.072], [10.688, 8.5, 9.234], [2.082, 6.622, 10.209], [2.002, 10.413, 3.25], [2.873, 1.603, 0.677]], "O": [[10.567, 6.9, 3.149], [1.596, 5.868, 5.208], [7.633, 3.639, 6.549], [6.902, 6.586, 10.654], [6.168, 5.593, 7.964], [8.498, 4.022, 1.217], [6.905, 8.365, 6.061], [9.888, 5.1, 7.253], [0.567, 4.419, 2.343], [0.352, 2.439, 4.837], [3.167, 2.835, 6.48], [0.436, 6.612, 9.059], [1.655, 1.447, 2.198], [1.804, 7.989, 7.1], [2.725, 0.68, 4.653], [3.613, 3.121, 1.408], [8.529, 8.673, 2.891], [9.268, 1.504, 6.883], [5.051, 4.095, 5.053], [4.047, 6.337, 6.209], [7.737, 1.514, 9.706], [9.57, 6.469, 0.473], [2.792, 2.333, 9.534], [1.82, 8.464, 9.737], [5.336, 8.023, 8.05], [4.937, 1.605, 3.499], [9.907, 7.597, 5.875], [8.866, 7.6, 8.606], [2.131, 4.735, 10.478], [4.399, 9.168, 5.561], [6.664, 6.285, 4.858], [1.896, 0.052, 0.147], [10.459, 4.045, 9.906], [8.038, 4.154, 9.352], [0.509, 2.719, 7.415], [5.659, 3.901, 10.589], [2.074, 5.02, 7.578], [4.302, 10.461, 8.346], [6.649, 1.035, 1.381], [4.004, 6.266, 10.031], [8.916, 9.867, 5.288], [5.501, 2.435, 8.417], [9.751, 9.304, 10.726], [4.417, 0.566, 0.165], [10.208, 9.76, 7.96], [2.167, 6.944, 1.309], [3.74, 9.817, 2.691], [1.886, 0.603, 7.381], [5.862, 8.068, 2.346], [5.674, 0.544, 6.143], [0.282, 9.95, 2.581], [9.048, 4.437, 4.374], [7.101, 9.384, 0.277], [9.607, 1.627, 1.467], [1.477, 8.999, 4.486], [3.342, 6.972, 3.706], [6.314, 10.229, 3.654], [6.453, 3.643, 2.828], [2.61, 3.834, 4.028], [10.535, 1.263, 9.76], [7.761, 1.992, 4.533], [7.743, 6.249, 2.407], [7.481, 10.108, 7.707], [4.475, 8.671, 0.327], [4.722, 5.448, 1.839]], "Sn": [[0.622, 6.428, 6.866], [3.976, 7.443, 1.93], [6.926, 8.218, 4.044], [9.705, 3.38, 6.132], [3.288, 9.747, 9.912], [7.038, 4.301, 4.735], [5.573, 10.069, 1.539], [10.267, 8.654, 4.091], [10.734, 0.162, 0.841], [6.701, 4.973, 1.188], [7.73, 0.616, 6.001], [2.88, 7.854, 5.457], [9.315, 5.699, 9.284], [4.381, 3.513, 3.238], [8.239, 7.9, 0.962], [9.121, 2.653, 10.546], [1.411, 3.717, 8.918], [3.8, 1.597, 7.891], [9.565, 5.311, 2.444]], "Zn": [[8.018, 10.377, 9.607], [1.613, 6.047, 3.136], [5.947, 1.91, 10.415]]}}, "run_times": ["melt and quench on the learned potential PET-MAD-S 1.6 (with VASP's single points, to correct its pressure), 6 runs (98 to 103 atoms): 2,680 to 4,796 s each on 16 vCPUs (AMD EPYC).", "r²SCAN+rVV10 relaxation in VASP, 6 runs (98 to 103 atoms): 670 to 3,891 s each on 16 vCPUs (AMD EPYC, Intel Xeon).", "r²SCAN response to a field in VASP, 4 runs (98 to 103 atoms): 1,501 to 4,433 s each on 16 vCPUs (AMD EPYC, Intel Xeon).", "r²SCAN+rVV10 force constants in VASP, 4 runs (98 to 103 atoms): 1,166 to 7,054 s each on 16 vCPUs (AMD EPYC, Intel Xeon).", "r²SCAN+rVV10 elastic constants in VASP, 6 runs (98 to 103 atoms): 1,982 to 12,379 s each on 16 vCPUs (AMD EPYC, Intel Xeon).", "HSE06 levels in VASP, 4 runs (98 to 103 atoms): 419 to 753 s each on 16 vCPUs (AMD EPYC).", "r²SCAN optical spectrum in VASP, 4 runs (98 to 103 atoms): 1,310 to 1,753 s each on 16 vCPUs (AMD EPYC, Intel Xeon)."]}